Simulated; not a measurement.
{"formula": "RbK2CoH6", "space_group": "Fm-3m", "property": "electric field gradients and quadrupole couplings", "method": {"name": "r²SCAN", "program": "dft", "known_error": "In our tests on 74 crystals, 83 quadrupole couplings of various elements lay typically 10% from the measured ones, and within 25% four times in five, though small ones can be far off."}, "notes": ["The gradients are for atoms at rest. Vzz is the tensor's principal value of largest size. A coupling is the size of eQVzz/h, for the isotope's tabulated quadrupole moment Q (Stone, IAEA, INDC(NDS)-0833, 2021).", "Our tests had no ²H.", "The remaining notes are on the crystal's structure and ground state.", "The gap in r²SCAN is typically 20 to 30% too narrow, by our tests."], "structure": {"cell": {"a": 8.302}, "sites": [["Rb", "4a", 0, 0, 0], ["K", "8c", 0.25, 0.25, 0.25], ["Co", "4b", 0.5, 0.5, 0.5], ["H", "24e", 0.3137, 0, 0]], "relaxed_in": "r²SCAN", "starting_structure": "a calculated one from the Alexandria database"}, "values": {"sites": {"Rb": {"Vzz_1e21_V_per_m2": 0.0}, "K": {"Vzz_1e21_V_per_m2": 0.0}, "Co": {"Vzz_1e21_V_per_m2": 0.0}, "H": {"Vzz_1e21_V_per_m2": 1.2, "asymmetry": 0.0, "Vzz_axis": "along ⟨100⟩ (towards a neighbouring Co)", "isotope": "2H", "quadrupole_coupling_size_MHz": 0.083, "highest_NQR_line_MHz": 0.062}}}, "ground_state": {"method": "r²SCAN", "program": "dft", "energy_above_hull_meV_per_atom": 18, "magnetic_order": "none"}, "notes_on_the_results": {"notes": ["Among the atoms of H, Vzz lies along 3 different directions."]}, "run_times": {"this_property": ["r²SCAN single point with electric field gradients (10 atoms, 7×7×7 k-mesh): 4 s on 4 vCPUs (Intel Xeon)."]}}